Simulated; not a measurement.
{"formula": "Ag2PbCdCl6", "space_group": "R-3", "property": "spin–orbit splittings at the band edges", "method": {"name": "r²SCAN with spin–orbit coupling", "program": "dft", "known_error": "In our tests on 11 semiconductors with no atom heavier than tellurium, r²SCAN's split-off energies were typically 5% under the measured ones (in Carrier and Wei, arXiv:cond-mat/0403409), while its gaps are usually too narrow, and its spin splittings have had only one test against measurement (Sakano et al., arXiv:1205.3005)."}, "notes": ["The bands, and so the gap, were made self-consistent with spin–orbit coupling, with no atom moved.", "The crystal has an inversion, which with time reversal keeps every level twofold, so no band's spins are split.", "Coordinates of k are in the reciprocal axes of the conventional cell.", "The remaining notes are on the crystal's structure and ground state.", "r²SCAN+rVV10 puts Cu's and Ag's filled d levels too high, so such a compound's gap is typically 1 to 2 eV too narrow, and can close.", "With spin–orbit coupling a gap in r²SCAN+rVV10 is usually too narrow, so it needn't be nearer the real one than the gap without."], "structure": {"cell": {"a": 6.784, "c": 19.653}, "sites": [["Ag", "6c", 0, 0, 0.1802], ["Pb", "3a", 0, 0, 0], ["Cd", "3b", 0, 0, 0.5], ["Cl", "18f", 0.009, 0.323, 0.5761]], "relaxed_in": "r²SCAN+rVV10", "starting_structure": "a calculated one from the Alexandria database"}, "values": {"r²SCAN_gap_without_the_coupling_eV": 3.21, "r²SCAN_gap_with_the_coupling_eV": 2.91, "valence_top_at": "near k = (0.26, 0.2, 0.63)", "conduction_bottom_at": "zone-boundary point k = (0, 0, 1.5)", "valence_spin_splitting_meV": 0, "valence_spin_splitting_coefficient_α_eV_Å": 0, "conduction_spin_splitting_meV": 0, "conduction_spin_splitting_coefficient_α_eV_Å": 0}, "ground_state": {"method": "r²SCAN+rVV10", "program": "dft", "energy_above_hull_meV_per_atom": 45, "magnetic_order": "none"}, "notes_on_the_results": {"notes": ["Without the coupling, neither edge is a threefold level that lies clear of the other bands, so no split-off energy is given.", "The remaining notes are on the crystal's structure and ground state.", "The crystal's relaxation began in space group P1 with 10 atoms in the primitive cell, and ended within 0.03 Å of the higher symmetry of space group R-3."]}, "run_times": {"this_property": ["r²SCAN single point (10 atoms, 48 k-points): 15 s on 4 vCPUs (Intel Xeon).", "r²SCAN single point (10 atoms, 168 k-points): 20 s on 16 vCPUs (Intel Xeon).", "r²SCAN single point with band energies, 2 runs (10 atoms, 48 k-points): 11 s (bands at 83 k-points) and 28 s (bands at 113 k-points) on 16 vCPUs (Intel Xeon).", "r²SCAN single point with band energies (10 atoms, 48 k-points, bands at 45 k-points): 21 s on 4 vCPUs (Intel Xeon).", "r²SCAN+SOC single point with band energies (10 atoms, 48 k-points, with a search for the band edges over many further k-points): 31 s on 16 vCPUs (Intel Xeon).", "Together these used 26 vCPU-minutes."]}}